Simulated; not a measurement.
{"formula": "Mg2HgSe3", "space_group": "Cc", "property": "point defect", "of": {"defect": "Tm on Hg's site"}, "method": {"name": "HSE06 supercell at one k-point, with the atoms held where r²SCAN+rVV10 left them after a search in PBEsol, and corrected for its size, with the 4f electrons of Tm held in the core, as many as Tm³⁺ has", "program": "VASP 6.6.1, with our DFT code for the band gap and the permittivities, and pydefect 0.10.1 for the correction", "known_error": "This sort of defect wasn't checked systematically, but donors' levels deeper than 0.1 eV were 0.3 eV from measured ones on average, and anion vacancies' 0.5 eV; any level at which the 4f shell of Tm gains or loses an electron is missing, and so is any charge that needs one."}, "notes": ["Charges from +1 to −1 were calculated, in a supercell of 48 atoms whose images lie 11.2 Å apart. There, at one mean-value k-point, away from Γ, VASP relaxed nine defect structures with PBEsol, and then, with r²SCAN+rVV10, the best at each charge that the defect held. A relaxation stops, often at its first step in the second functional, once it is predicted to gain under 4 meV more in the first or 8 meV in the second, and that gain is counted. One that runs out of steps may have up to 50 meV left. The size correction (after Kumagai and Oba) uses a static permittivity of 9.6 to 10.8 by axis.", "Only the nearest neighbours are listed, so longer bonds may be left out.", "A shallow level's depth isn't the hybrid's own, since the model takes its mass and permittivity from the study in r²SCAN.", "The remaining notes are on the crystal's structure and ground state.", "The gap in r²SCAN+rVV10 is typically 20 to 30% too narrow, by our tests."], "caution": "Some of these results are doubtful; see the notes after them.", "structure": {"cell": {"a": 7.337, "b": 12.709, "c": 7.361, "beta": 109.6}, "sites": [["Mg", "4a", 0, 0.0821, 0], ["Mg", "4a", 0.0043, 0.2491, 0.5003], ["Hg", "4a", 0.0036, 0.4137, -0.0001], ["Se", "4a", 0.3707, 0.0876, 0.116], ["Se", "4a", 0.3745, 0.2571, 0.6309], ["Se", "4a", 0.3896, 0.4161, 0.1309]], "relaxed_in": "r²SCAN+rVV10", "starting_structure": "a calculated one from the Alexandria database"}, "values": {"host_band_gap_eV": 2.2, "stable_charges": [1, 0], "transition_levels": [{"charges": "+1/0", "above_valence_band_eV": 2.17, "below_conduction_band_eV": 0.03, "kind": "shallow donor"}]}, "ground_state": {"method": "r²SCAN+rVV10", "program": "our DFT code", "energy_above_hull_meV_per_atom": 33, "magnetic_order": "none"}, "notes_on_the_results": {"notes": ["VASP then ran HSE06 on three of the defect's structures and on the perfect cell, with the atoms held. Those are the states that were stable in r²SCAN or might become so, and the hybrid hasn't tested any other charge. The valence-band top is the perfect cell's highest level, moved by r²SCAN's step from its k-point to the true top, and the gap of 2.2 eV is HSE06's by our DFT code. These values leave out spin–orbit coupling, which narrows the ground state's gap by 0.10 eV.", "As the Fermi level rises through the gap, the defect's charge goes from +1 to 0. (+1/0) is shallow: no deeper state of its electron was found, and a hydrogen-like model with a calculated band mass of 0.19 free-electron masses binds it by roughly 0.026 eV. No negative state was found to be stable in the gap (though the crossing (+1/−1) lies only 0.28 eV inside the conduction band).", "Counting from the valence-band top, the study from r²SCAN+rVV10's energies, in the same gap, has (+1/0) shallow, about 0.026 eV from the conduction-band bottom by a hydrogen-like model.", "At a charge of +1, it has 4 Se at 2.69 Å, where Hg had 4 Se at 2.67 Å.", "In HSE06 some of the charge is in a band at a charge of 0, so that state is left out.", "The 4f electrons of Tm are held in the core, so any band edge, level or trapping that they would bring is left out. At a charge of −1 the extra electrons spread widely from each of the search's usual starting structures that settled in PBEsol, whose conduction band lies too low. So three distorted starting structures were relaxed again at a k-point where that band lies 0.51 eV higher. The lowest structure that kept those electrons localised was relaxed in r²SCAN+rVV10 at the usual k-point, and kept them there too.", "These further numbers aren't settled. A state at a charge of 0 isn't counted, since some of the charge is in a band. If it is counted, then by HSE06's own states, at +1, 0 and −1, (+1/0) lies 0.47 eV inside the conduction band. The energy of so spread an electron depends on the cell. At its one k-point, the perfect crystal's lowest empty level lies 0.73 eV above the conduction-band bottom, and the electron gains up to 0.10 eV by exchange with itself."]}, "run_times": {"this_property": ["Our DFT code, r²SCAN single point, 2 runs (12 atoms): 9 s (3×3×3 k-mesh) and 46 s (5×5×5 k-mesh) on 4 vCPUs.", "Our DFT code, r²SCAN single point with band energies, 2 runs (12 atoms, 3×3×3 k-mesh): 12 s (bands at 13 k-points) and 52 s (bands at 78 k-points) on 4 vCPUs.", "Our DFT code, HSE06 single point with band energies (12 atoms, 3×3×3 k-mesh, bands at 2 k-points): 83 s on 16 vCPUs (AMD EPYC).", "Our DFT code, r²SCAN single point with band energies (12 atoms, 4×4×4 k-mesh, bands at 4 k-points): 14 s on 4 vCPUs (AMD EPYC 9R45).", "Our DFT code, r²SCAN DFPT Γ-point phonons, permittivity and Born charges with their ground state (12 atoms, 60 k-points, further k-points of its own for the field's response): 4.9 min on 4 vCPUs (AMD EPYC 9R45).", "pydefect, finite-size charge corrections, 14 runs: 1 to 3 s each on 4 vCPUs, summing to 29 s.", "Its runs, timed or not, include those on the perfect crystal, and the semilocal search for the defect's structures."]}}